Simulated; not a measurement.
{"formula": "Y7ScO12", "space_group": "C2/c", "property": "barrier to an ion's migration", "of": {"ion": "Y", "charge": 3, "mechanism": "vacancy", "path": "the easiest that leads in all three directions"}, "method": {"name": "r²SCAN in a supercell, on paths from nudged elastic bands in the learned potential PET-MAD", "program": "The DFT code, with UPET 0.3.1 and ASE 3.30 for the paths"}, "notes": ["The barrier is the least energy, above the lowest form of one isolated vacancy, at which the hops that were found join into one network in three directions. The energy to make the vacancy, its binding to other defects, and zero-point motion are left out.", "The supercell has 80 atoms and repeats every 10.5 Å, with the crystal's lattice held. The vacancy is made by removing Y³⁺, against a uniform background charge, so no polaron goes with it. A real vacancy may take a lower charge than that.", "The potential's own figures and the size corrections come from structures that the learned potential PET-MAD relaxed and DFT didn't. The potential was trained on r²SCAN, and has no notion of charge.", "Each energy has its own size correction, for the strain between the defect and its periodic copies, which the potential finds in a cell of 320 atoms. By a sum over point charges, the charge's interaction with its copies makes the barrier too high by about 1.3 eV divided by the static permittivity, which wasn't calculated.", "The limiting hop is that of DFT's path, and needn't be the one that sets the potential's own barrier.", "An element's sites are numbered in the order in which the structure lists them.", "The search follows a limited number of forms and hops, and can miss a lower path.", "Fixed settings of the search for hops, unless a run says otherwise: BFGS relaxes the defect's forms to 0.015 eV/Å or for 150 steps, whichever comes first. Each hop is first relaxed halfway along, in up to 5 of the roomiest ways past the atoms in between. Only hops that may bear on a barrier, and a few more, get a band, by one of those ways. Another way gets one only if its middle lies below that band's top, so a lower way can be missed. A band starts with 5 to 9 images between its ends, and has springs of 1 eV/Å² and the improved tangent. FIRE moves it to 0.3 eV/Å or for 25 steps, and then, with its top image climbing and looser limits for the others, to 0.04 eV/Å or for 80 steps. A band that passes a resting place is split there. A top image that hasn't settled is then moved on its own, by BFGS. A hop is given up if its ends relax to other places, if over 0.12 eV/Å is left on its top image, or if an atom jumps over 2.2 Å between images. In a larger cell BFGS relaxes each form and saddle to 0.01 eV/Å or for 110 steps, with a saddle kept from moving along its band. Any band still running 120 minutes into the search is stopped, and so is any relaxation at 180 minutes.", "Fixed settings of DFT's correction of a hop: it takes up to 10 quasi-Newton steps, which start from the potential's force constants and move no atom over 0.2 Å. They end once the next is predicted to change the energy by under 0.02 eV, or 0.06 after the last that is allowed, and that change is added. A saddle whose first forces reach 0.15 eV/Å (rms) is also tested by a step off it, if any step is left.", "The remaining notes are on the crystal's structure and ground state.", "The gap in r²SCAN is typically 20 to 30% too narrow, by our tests."], "caution": "Some of these results are doubtful; see the notes after them.", "values": {"barrier_in_all_three_directions_by_its_own_sites_alone_eV": 2.72, "hops_calculated_in_DFT": [{"between": "Y1 and Y3", "length_Å": 4.01, "direction": "in the bc plane", "saddle_above_the_lowest_form_eV": 2.5}, {"between": "Y5 and Y2", "length_Å": 3.92, "saddle_above_the_lowest_form_eV": 2.5}, {"between": "Y1 and Y5", "length_Å": 4.0, "saddle_above_the_lowest_form_eV": 2.55}, {"between": "Y1 and Y4", "length_Å": 3.97, "saddle_above_the_lowest_form_eV": 2.65}, {"between": "Y4 and Y5", "length_Å": 4.01, "saddle_above_the_lowest_form_eV": 2.72}, {"between": "Y3 and Y4", "length_Å": 4.0, "saddle_above_the_lowest_form_eV": 2.8}, {"between": "Y3 and Y5", "length_Å": 3.45, "saddle_above_the_lowest_form_eV": 2.87}, {"between": "Y4 and Y2", "length_Å": 3.99, "saddle_above_the_lowest_form_eV": 2.91}, {"between": "Y3 and Y4", "length_Å": 3.47, "saddle_above_the_lowest_form_eV": 3.02}, {"between": "Y4 and Y5", "length_Å": 3.98, "saddle_above_the_lowest_form_eV": 3.07}, {"between": "Y1 and Y4", "length_Å": 3.49, "saddle_above_the_lowest_form_eV": 3.1}], "neighbours_of_the_moving_ion": {"at_the_limiting_saddle": "3 O at 2.02 to 2.29 Å", "nearest_other_atom_there": "O at 2.74 Å", "nearest_O_there_had_they_not_moved": "1.78 to 2.22 Å", "nearest_O_when_it_is_on_its_lattice_site": "6 at 2.24 to 2.32 Å"}, "size_correction_in_the_barrier_eV": 0.07, "by_the_learned_potential_alone": {"barrier_in_all_three_directions_by_its_own_sites_alone_eV": 2.6, "energies_along_the_limiting_hop_without_size_correction_eV": [0.47, 1.64, 2.51, 2.38, 2.29, 2.46, 1.96, 1.02, 0.48], "limiting_hop_bows_by_Å": 0.9}}, "structure": {"cell": {"a": 14.833, "b": 10.518, "c": 10.51, "beta": 134.84}, "sites": [["Y", "4a", 0, 0, 0], ["Y", "4e", 0, 0.2203, 0.25], ["Y", "4e", 0, 0.7117, 0.25], ["Y", "8f", 0.216, 0.2514, 0.7176], ["Y", "8f", 0.2461, 0.4981, 0.5302], ["Sc", "4b", 0, 0.5, 0], ["O", "8f", 0.0903, 0.3738, 0.4571], ["O", "8f", 0.1003, 0.1314, 0.7436], ["O", "8f", 0.1262, 0.364, 0.0338], ["O", "8f", 0.1314, 0.1403, 0.2296], ["O", "8f", 0.1356, 0.41, 0.7628], ["O", "8f", 0.1408, 0.1008, 0.5104]], "relaxed_in": "r²SCAN", "starting_structure": "an ordered model of a disordered alloy, made by putting other elements into a structure from the Materials Project or the Crystallography Open Database and relaxing it with the learned potential PET-OMat"}, "ground_state": {"method": "r²SCAN", "program": "dft", "energy_above_hull_meV_per_atom": 14, "magnetic_order": "none"}, "notes_on_the_results": {"notes": ["Only hops between Y's own sites were tried, and the limiting one is 4.01 Å long, while Sc has like sites 3.43 Å from them. A path by way of those is probably lower, so this needn't be Y's real barrier. In three zinc-blende alloys, an ion's barrier by such long hops was 1.7 to 2.3 times that by short ones, at a composition where it had most of the sites.", "As the potential relaxes it, without DFT, the vacancy is lowest at Y1. It is 0.46 eV higher at Y3, 0.58 eV higher at Y4, 0.61 eV higher at Y5 and 0.74 eV higher at Y2.", "In the potential, and before any correction for the cell's size, the limiting hop has a resting place on the way, 0.23 eV below the saddle.", "On the potential's vacancy and saddle, r²SCAN found forces of 0.09 eV/Å (rms). Relaxing them in r²SCAN moved atoms by up to 0.06 Å. That took 1 step for the vacancy and 1 step for the saddle.", "Of 18 candidate hops, the potential has a finished band for each. With no correction for the cell's size, it has the limiting hop's top at 2.51 eV. The lowest hops that this calculation left to the potential are one from Y4 to Y5, of 3.47 Å, with its top at 2.97 eV; one from Y3 to Y5, of 4.07 Å, at 3.16 eV; one from Y1 to Y5, of 3.51 Å, at 3.21 eV.", "The easiest path, which crosses the crystal along c, takes 2.50 eV, by a calculation that rests partly on structures which only the potential relaxed. The 2.50 eV is by Y's own sites alone, and a path by way of Sc's is probably lower.", "In the supercell the potential has 2.44 eV for the saddle that limits its own easiest path, and on the same structures, with no atom moved, a second potential, PET-OMat, has 2.34 eV."]}, "run_times": {"this_property": ["The learned potential PET-MAD, relaxations and nudged elastic bands for a vacancy's hops, then single points of the smaller cell in PET-OMat (79 atoms, at least 18 paths, minima and saddles relaxed again with 319 atoms): 14 min on 16 vCPUs (AMD EPYC).", "The learned potential PET-MAD, finite-difference Hessian to precondition DFT's steps, 12 runs (79 atoms): 72 to 86 s each on 4 vCPUs (AMD EPYC), summing to 16 min.", "r²SCAN single point, 24 runs (79 atoms, 1 k-point, charged cell): 21 to 33 s each on 4 vCPUs (AMD EPYC), summing to 9.7 min.", "Together these used 5.4 vCPU-hours."]}}